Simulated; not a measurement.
{"formula": "Ba3ScTi2O9", "space_group": "P-3m1", "property": "orbital make-up of the electronic states", "method": {"name": "r²SCAN, with Löwdin's projections of the states", "program": "our DFT code", "known_error": "In our tests on 61 crystals, our DFT code and VASP agreed within 0.05 eV on a centre and 1 point on a share nine times in ten, but another choice of orbitals often changes a share by 10 to 60% of itself, and typically moves a centre by 0.1 eV, or by 0.3 for an early metal's d and 0.7 for a metal's p."}, "notes": ["Our DFT code projects the states on free atoms' orbitals, made orthogonal by Löwdin's method, and our own script averages over energy, so counts and shares are approximate.", "A shell's centre is the mean energy of the middle 80% of its filled states, over all its element's atoms, and its marks are the means around their 10% and 90% points. Its count includes its share of the bonds, so a formally empty shell has one too.", "What a shell has below the lowest energy that is counted, as in the 2s bands of N, O and F, is left out, so its count can be short.", "Energies are from the Fermi level, and states are counted down to −12 eV, or −17 for Ba 5p. A shell may have gaps between its marks, so its centre is a mean and needn't be a level. Weight in a distant band can pull a mark far out, and the centre too.", "Densities of states are of both spins, and are converged to about 5%, except beside narrow peaks and in dips. Those at the Fermi level are averaged over about 0.1 eV, so beside a steep edge they take in its tail.", "The rest of the states lies in shells that aren't named, such as most elements' outer s, or in no orbital, as between the atoms. Most metals' empty p shells aren't projected on, so their neighbours' counts and shares take in part of that weight.", "The empty d shell of Ba is projected on for the shares, and not for the counts.", "The d shells of Ba and Sc are wide enough to take in part of the neighbours' states, so their weight in the filled states and at the Fermi level can be too high.", "These states are calculated without spin–orbit coupling, which would split Ba 5p.", "The remaining notes are on the crystal's structure and ground state.", "r²SCAN can give a metal moments that are too large, or that the real one lacks, and can choose the wrong order."], "caution": "The crystal's structure or ground state is in some doubt; see the notes after the results.", "values": {"filled_shells": {"Ba 5p": {"electrons_per_atom": 5.9, "centre_eV": -10.14, "lower_mark_eV": -10.5, "upper_mark_eV": -8.6}, "Sc 3d": {"electrons_per_atom": 1.2, "centre_eV": -2.46, "lower_mark_eV": -4.4, "upper_mark_eV": -1.0}, "Ti 3d": {"electrons_per_atom": 2.0, "centre_eV": -2.79, "lower_mark_eV": -3.6, "upper_mark_eV": -1.7}, "O 2p": {"electrons_per_atom": 5.1, "centre_eV": -1.83, "lower_mark_eV": -3.4, "upper_mark_eV": -0.4}}, "states_at_the_fermi_level_per_eV_per_atom": 0.34, "mean_states_per_eV_per_atom_in_ranges_from_the_fermi_level": {"−1.5 to 0 eV": 0.92, "−0.3 to 0 eV": 0.57, "0 to 0.3 eV": 0.22, "0 to 1.5 eV": 0.044}, "shares_at_the_fermi_level_percent": {"O 2p": 96, "Ba 5d": 2, "the rest": 2}, "states_at_the_fermi_level_per_eV_per_atom_of_its_element": {"Ba 5d": 0.033, "Sc 3d": 0.009, "Ti 3d": 0.01, "O 2p": 0.54}}, "structure": {"cell": {"a": 5.737, "c": 7.042}, "sites": [["Ba", "1a", 0, 0, 0], ["Ba", "2d", "1/3", "2/3", 0.3292], ["Sc", "1b", 0, 0, 0.5], ["Ti", "2d", "1/3", "2/3", 0.8257], ["O", "3e", 0.5, 0, 0], ["O", "6i", 0.1726, 0.8274, 0.6751]], "relaxed_in": "r²SCAN", "starting_structure": "a calculated one from the Alexandria database"}, "ground_state": {"method": "r²SCAN", "program": "our DFT code", "energy_above_hull_meV_per_atom": 26, "magnetic_order": "ferromagnetic", "kind_of_order_is_decided_in_this_method": false}, "notes_on_the_results": {"notes": ["Within 1.5 eV of the Fermi level the density of states, per eV and atom and averaged over about 0.1 eV, is highest (1.34) at −0.65 eV. It stays above half of that from −1.28 to −0.18 eV. Within 1.5 eV of the Fermi level it is lowest (0.000) at the upper end of that range.", "The remaining notes are on the crystal's structure and ground state.", "The magnetic order is undecided, since the lowest states are too close to rank with confidence.", "The ground state's Fermi level lies about 0.2 eV below a gap of about 2.7 eV, with 1 hole between them for every 15 atoms. The crystal's carriers and moments are those of holes in its anions' p bands. A functional without exact exchange spreads such holes too far, and so can a hybrid on the same symmetric structure. A real crystal would probably trap them, on single anions or in bonds between two, and not be a magnetic metal."]}, "run_times": {"this_property": ["Our DFT code, r²SCAN single point with density of states, 2 runs (15 atoms, 245 k-points, 1,690-point k-mesh for the density of states, spin-polarised): 46 to 48 s each on 16 vCPUs (AMD EPYC).", "Of these, the runs added for the analysis of the shells (methods run: r²SCAN) used 13 vCPU-minutes.", "Of these, the runs added for the analysis of the Fermi level (methods run: r²SCAN) used 12 vCPU-minutes.", "A calculation may also rest on runs that weren't added for it."]}}